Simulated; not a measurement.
{"formula": "K12O3SI4", "space_group": "Im-3m", "property": "relaxed structure and formation energy", "method": {"name": "r²SCAN+rVV10", "program": "dft"}, "notes": ["A learned potential took the relaxation's first steps, and DFT finished it. No distortion of lower symmetry was looked for, except any that an order of spins or orbitals brings, so the crystal may be unstable against one.", "The values with spin–orbit coupling rest on a further run, with no atom moved. All the others leave it out.", "The hull is built from a list of measured and predicted phases of these elements, in the same method. Most of those were relaxed by a learned potential and then loosely by DFT, which in a few left the potential's cell as it was.", "A label such as K1 counts that element's sites, in the structure's order.", "Our list of phases has no other structure of this formula, so none was compared.", "The gap in r²SCAN+rVV10 is typically 20 to 30% too narrow, by our tests."], "caution": "Some of these results are doubtful; see the notes after them.", "structure": {"cell": {"a": 10.838}, "sites": [["K", "12d", 0.25, 0, 0.5], ["K", "12e", 0.2695, 0, 0], ["O", "6b", 0, 0.5, 0.5], ["S", "2a", 0, 0, 0], ["I", "8c", 0.25, 0.25, 0.25]], "relaxed_in": "r²SCAN+rVV10", "before_relaxation": {"source": "a calculated one from the Alexandria database", "space_group": "Im-3m", "cell": {"a": 11.084}, "sites": [["K", "12d", 0.25, 0, 0.5], ["K", "12e", 0.2693, 0, 0], ["O", "6b", 0, 0.5, 0.5], ["S", "2a", 0, 0, 0], ["I", "8c", 0.25, 0.25, 0.25]]}}, "values": {"formation_energy_eV_per_atom": -1.409, "energy_above_hull_meV_per_atom": 36, "cohesive_energy_eV_per_atom": 2.83, "band_gap_eV": 1.56, "density_g_per_cm3": 2.76, "volume_Å3_per_atom": 31.83, "magnetic_order": "none", "formation_energy_with_spin_orbit_eV_per_atom": -1.403, "band_gap_with_spin_orbit_eV": 1.55, "dimensions_of_bonding": 3, "is_polar": false, "nearest_neighbours_Å": {"K–O": 2.5, "K–S": 2.92, "K–I": 3.83}, "neighbours": {"K1": "2 O at 2.71 Å (180° apart), 8 K (4 at 3.69 and 4 at 3.83 Å) and 4 I at 3.83 Å [KO₂I₄ octahedron]", "K2": "1 O at 2.50 Å, 1 S at 2.92 Å (O–K–S 180°), 4 K at 3.69 Å and 4 I at 3.84 Å [KOSI₄ octahedron, uneven bonds, angles 87 to 93°]", "O": "6 K (2 at 2.50 and 4 at 2.71 Å)", "S": "6 K at 2.92 Å", "I": "12 K (6 at 3.83 and 6 at 3.84 Å)"}, "lowest_mixture_of_other_formulas": [{"formula": "K10O3I4", "space_group": "I4/mmm", "share_of_atoms": 0.85, "formation_energy_eV_per_atom": -1.476, "structure_is_from": "Alexandria"}, {"formula": "K2S", "space_group": "Fm-3m", "share_of_atoms": 0.15, "formation_energy_eV_per_atom": -1.27, "structure_is_from": "the Materials Project"}], "energy_above_that_mixture_meV_per_atom": 36}, "notes_on_the_results": {"notes": ["The formation energy is relative to bcc K, O₂ molecules, orthorhombic S₈ and solid I₂.", "No moments survive from a start with parallel spins.", "Whether the band gap is direct is left open, since the calculated cell is nearly 4 copies of a smaller one, whose bands it folds together."], "on_the_method": {"known_error": "On compounds with a large volume per atom in our tests, it missed measured formation enthalpies by 0.06 eV per atom and volumes by 1.7% on average. Its competing phases and elements may have used any of our builds. Put on one zero, their energies agreed within 0.13 meV per atom in nine of ten, but about one magnetic run in fifty ended in another state."}}, "run_times": {"relaxation_and_ground_state": ["The learned potential PET-MAD, first guess at the structure, which DFT may not use (20 atoms): 12 s on 4 vCPUs (Intel Xeon).", "r²SCAN+rVV10 single point, 3 runs (20 atoms): from 20 s (3×3×3 k-mesh) to 33 s (3×3×3 k-mesh, spin-polarised) on 4 vCPUs (Intel Xeon), summing to 80 s.", "r²SCAN+rVV10 relaxation (20 atoms, 3×3×3 k-mesh, 5 steps): 8 s on 16 vCPUs (Intel Xeon).", "r²SCAN+rVV10 single point with band energies (20 atoms, 3×3×3 k-mesh, bands at 22 k-points): 18 s on 16 vCPUs (Intel Xeon).", "r²SCAN+rVV10 single point with band energies (20 atoms, 3×3×3 k-mesh, bands at 2 k-points): 19 s on 4 vCPUs (Intel Xeon).", "r²SCAN+rVV10+SOC single point with band energies (20 atoms, 3×3×3 k-mesh, bands at 6 k-points): 18 s on 16 vCPUs (Intel Xeon).", "Together these used 19 vCPU-minutes."]}}